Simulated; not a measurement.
{"formula": "Ca2Sb2O7", "space_group": "Imma", "property": "Seebeck coefficient against doping and temperature", "of": {"carriers": "electrons"}, "method": {"name": "Boltzmann equation at a constant relaxation time, on HSE06's bands with spin–orbit coupling, as our own script fitted them to its levels and r²SCAN's", "program": "The DFT code and BoltzTraP2 26.3.1"}, "notes": ["BoltzTraP2 interpolated the bands from 143 k-points that symmetry leaves distinct, and misses further points near the edges by about 2 meV.", "Each mass is that of one parabolic band with as many electrons and the same conductivity or Seebeck coefficient.", "The values without an axis are for grains of all orientations side by side.", "While one sign of carrier conducts, the coefficient depends on how the relaxation time changes with energy, and not on its length. The second set of values has scattering in proportion to the density of states, which in doped crystals missed measurements by more, nearly always falling short, and sometimes had the wrong sign.", "The highest power factor is sought among the dopings of 10¹⁷ to 10²¹ per cm³ that give the coefficient the carriers' own sign, and leave the Fermi level within 0.5 eV of the gap.", "Doping only moves the Fermi level in the static crystal's bands, which is crude at 10²¹ per cm³. Phonon drag and polarons are left out, and whether the crystal can be so doped or so heated isn't calculated.", "The remaining notes are on the crystal's structure and ground state.", "The gap in r²SCAN is typically 20 to 30% too narrow, by our tests."], "caution": "Some of these results are doubtful; see the notes after them.", "values": {"net_doping_per_cm3": [1e+18, 1e+19, 1e+20, 1e+21], "seebeck_coefficient_microvolt_per_K": {"300 K": [-355, -170, -48, null], "600 K": [-445, -251, -92, null], "900 K": [-498, -303, -128, null]}, "seebeck_coefficient_with_scattering_by_density_of_states_microvolt_per_K": {"300 K": [-306, -130, -29, null], "600 K": [-396, -205, -59, null], "900 K": [-448, -254, -88, null]}, "seebeck_coefficient_by_axis_microvolt_per_K": {"a": {"300 K": [-355, -170, -49, null], "600 K": [-446, -252, -93, null], "900 K": [-500, -304, -130, null]}, "b": {"300 K": [-355, -170, -48, null], "600 K": [-445, -252, -92, null], "900 K": [-499, -303, -129, null]}, "c": {"300 K": [-354, -169, -47, null], "600 K": [-444, -250, -90, null], "900 K": [-496, -301, -126, null]}}, "conductivity_over_relaxation_time_1e18_per_ohm_m_s": {"300 K": [0.082, 0.81, 7.6, null], "600 K": [0.079, 0.79, 7.5, null], "900 K": [0.077, 0.77, 7.3, null]}, "conductivity_over_relaxation_time_by_axis_1e18_per_ohm_m_s": {"a": {"300 K": [0.082, 0.81, 7.7, null], "600 K": [0.08, 0.79, 7.6, null], "900 K": [0.078, 0.78, 7.5, null]}, "b": {"300 K": [0.087, 0.86, 8.1, null], "600 K": [0.084, 0.84, 8.0, null], "900 K": [0.082, 0.82, 7.8, null]}, "c": {"300 K": [0.076, 0.76, 6.9, null], "600 K": [0.074, 0.73, 6.8, null], "900 K": [0.071, 0.71, 6.7, null]}}, "fermi_level_above_the_conduction_band_bottom_eV": {"300 K": [-0.04, 0.04, 0.22, null], "600 K": [-0.14, -0.01, 0.21, null], "900 K": [-0.25, -0.07, 0.19, null]}, "conductivity_mass_in_electron_masses": {"300 K": [0.35, 0.35, 0.37, null], "600 K": [0.36, 0.36, 0.38, null], "900 K": [0.37, 0.37, 0.38, null]}, "seebeck_mass_in_electron_masses": {"300 K": [0.34, 0.34, 0.35, null], "600 K": [0.34, 0.34, 0.35, null], "900 K": [0.35, 0.35, 0.35, null]}, "highest_power_factor_over_relaxation_time_1e10_W_per_m_K2_s": {"300 K": 2.4, "600 K": 6.7, "900 K": 12}, "doping_at_that_power_factor_per_cm3": {"300 K": 2e+19, "600 K": 5e+19, "900 K": 9e+19}, "seebeck_coefficient_at_that_power_factor_microvolt_per_K": {"300 K": -130, "600 K": -132, "900 K": -136}, "gap_of_these_bands_eV": 3.79}, "structure": {"cell": {"a": 7.314, "b": 10.228, "c": 7.479}, "sites": [["Ca", "4a", 0, 0, 0], ["Ca", "4c", 0.25, 0.25, 0.25], ["Sb", "4b", 0, 0, 0.5], ["Sb", "4d", 0.25, 0.25, 0.75], ["O", "4e", 0, 0.25, 0.8472], ["O", "8h", 0, 0.0938, 0.2713], ["O", "16j", 0.2086, 0.1182, 0.5634]], "relaxed_in": "r²SCAN", "starting_structure": "a calculated one from the Materials Project"}, "ground_state": {"method": "r²SCAN", "program": "dft", "energy_above_hull_meV_per_atom": 0, "magnetic_order": "none"}, "notes_on_the_results": {"notes": ["The bands are r²SCAN's, corrected by a fit to HSE06's own levels at 36 k-points. Near the edges the fit misses a point that is left out of it by about 4 meV, on average.", "The bands have a gap of 3.79 eV, against a gap of 2.74 eV in r²SCAN with spin–orbit coupling.", "Within 0.3 eV of their bottom, the conduction bands have minima at Γ (one valley).", "A null Seebeck coefficient at one doping is where the Fermi level would lie over 0.5 eV beyond the gap, which wasn't calculated.", "The remaining notes are on the crystal's structure and ground state.", "Only estimates put some other structures of this formula higher, so one may still be lower. They rest partly on a stored DFT result in the DFT code's r²SCAN+rVV10, shifted by a fit to the scale of the DFT code's r²SCAN, and partly on structures that a learned potential relaxed, and DFT didn't."], "on_the_method": {"known_error": "In our only tests with gaps over 1 eV in r²SCAN, on three oxides and TiCoSb, whose gaps reach 2.2 eV, it fell short of all 14 measured coefficients, typically by a third."}}, "run_times": {"this_property": ["r²SCAN+SOC single point with band energies, 6 runs (22 atoms, 45 k-points): from 17 s (bands at 9 k-points) to 49 s (bands at 58 k-points) on 16 vCPUs (AMD EPYC), summing to 3.2 min.", "Gaussian-process model of a hybrid's correction to the bands, 3 runs: 1 to 2 s each on 4 vCPUs (AMD EPYC), summing to 4 s.", "HSE06+SOC single point with band energies, 3 runs (22 atoms, 16 k-points, light settings): from 77 s (bands at 9 k-points) to 96 s (bands at 12 k-points) on 32 vCPUs (AMD EPYC), summing to 4.2 min.", "BoltzTraP2, band interpolation and Boltzmann transport (22 atoms, 14 bands, 143 irreducible k-points): 5 s on 4 vCPUs (AMD EPYC).", "BoltzTraP2, band interpolation and search for valleys (22 atoms, 14 bands, 143 irreducible k-points): 2 s on 4 vCPUs (AMD EPYC).", "Together these used 3.1 vCPU-hours."]}}